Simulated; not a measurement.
{"formula": "RaFe2Se3", "space_group": "Pm", "property": "refractive index and optical absorption", "method": {"name": "r²SCAN+rVV10 by independent particles, moved to HSE06's gap, without excitons, local fields, phonons or spin–orbit coupling", "program": "dft", "known_error": "We have no test on magnets, and in our tests on 54 other crystals with direct gaps over 1.2 eV, it missed the refractive index measured below the gap by 3% on average."}, "notes": ["HSE06 can open a false gap in a magnetic chalcogenide, pnictide or intermetallic compound of V, Cr, Fe, Co or Ni that is really a metal, or make a real gap far too wide: in one of our tests three times the measured one.", "The onsets share the error of HSE06's gap. In our tests on 44 magnetic insulators of 3d metals, HSE06 missed the measured gap, mostly an edge of absorption, by 0.7 eV on average, and was usually too wide.", "The remaining notes are on the crystal's structure and ground state.", "The crystal's structure is within 0.1 Å of space group Amm2.", "Nearly all the compounds of Ra from which the hull is built are copies of like elements' compounds, so a missing competing phase is likelier than usual.", "r²SCAN's large moments can open a gap in a chalcogenide or pnictide of Fe, Co or Ni that is really a metal, as FeSe is, though a real gap may also be over twice as wide.", "r²SCAN+rVV10 can choose the wrong magnetic order, or give one to a crystal that really has none."], "caution": "Some of these results are doubtful; see the notes after them.", "values": {"refractive_index_at_long_wavelengths": 2.71, "electronic_permittivity": 7.35, "refractive_index_at_589_nm": 3.65, "refractive_index_at_589_nm_by_polarisation": {"at 33° from c": 2.98, "at 48° from a": 3.77, "along b": 4.11}, "birefringence_at_long_wavelengths": 0.316, "birefringence_at_589_nm": 1.123, "abbe_number": null, "onset_of_direct_absorption_at_1_per_μm_eV": 2.09, "onset_above_band_gap_eV": 0.08, "onset_of_direct_absorption_at_10_per_μm_eV": 2.15, "direct_absorption_at_589_nm_per_μm": 2.0, "efficiency_of_an_ideal_solar_cell_0.5_μm_thick_by_direct_absorption_percent": 20.0}, "structure": {"cell": {"a": 7.597, "b": 5.484, "c": 7.608, "beta": 105.38}, "sites": [["Ra", "1a", 0, 0, 0], ["Ra", "1b", 0.366, 0.5, 0.633], ["Fe", "2c", 0.5401, 0.2351, 0.1758], ["Fe", "2c", 0.8215, 0.2349, 0.459], ["Se", "1a", 0.0925, 0, 0.4866], ["Se", "1a", 0.5158, 0, 0.9057], ["Se", "1a", 0.5408, 0, 0.4548], ["Se", "1b", 0.2794, 0.5, 0.144], ["Se", "1b", 0.8032, 0.5, 0.1967], ["Se", "1b", 0.8522, 0.5, 0.719]], "relaxed_in": "r²SCAN+rVV10", "starting_structure": "a calculated one, made by putting other elements into a structure from the Materials Project or the Crystallography Open Database, with its cell estimated from like compounds, by learned potentials and a fit to DFT's volumes"}, "ground_state": {"method": "r²SCAN+rVV10", "program": "dft", "energy_above_hull_meV_per_atom": 0, "magnetic_order": "antiferromagnetic"}, "notes_on_the_results": {"notes": ["Every transition is moved up by 1.05 eV, which makes the least direct gap 2.07 eV, as in HSE06. The band gap in HSE06 is 2.01 eV, and without phonons nothing is absorbed between the two.", "The transition across r²SCAN+rVV10's least direct gap is weak: its Kane energy 2|p|²/m is 0.02 eV, as a mean over polarisations. The first transition at that point whose mean Kane energy is 1 eV or more lies 2.78 eV higher. But absorption is strong just above that gap, so the transition across the least direct gap doesn't describe the edge.", "The polarisations' onsets lie close together: their spread, from where one reaches 1 per μm to where all do, is 0.03 eV.", "Up to 9 eV, the mean ε₂, smoothed by 0.1 eV, has peaks of 7.9 at 3.3 eV and 6.5 at 6.5 eV.", "Light of 589 nm lies above the direct gap, so the index there is the real part of a complex one, which we haven't tested and which can change fast with the wavelength. The mean index doesn't rise from 656 nm to 486, where it is 3.14 and 2.94, so it has no Abbe number.", "Sunlight (AM1.5G) offers 14.3 mA/cm² above the band gap of 2.01 eV, of which a film 500 nm thick on a mirror, with no reflection at its front, absorbs 12.7 by direct transitions. With only the radiative loss of a perfect absorber with that gap, a film's efficiency would be 20.0%. That is as uncertain as the absorption near the edge.", "The shift exceeds the gap that it corrects, so the strength of the absorption near the edge is uncertain. Where that absorption is strong, the index is uncertain too, even at long wavelengths. In a magnet one shift for all transitions is crude, and those within an ion's own shell, which colour many such crystals, are missing.", "The remaining notes are on the crystal's structure and ground state.", "The crystal's relaxation began in space group Cmcm with 12 atoms in the primitive cell, and didn't keep that symmetry."]}, "run_times": {"this_property": ["HSE06 single point with band energies (24 atoms, 9 k-points, bands at 3 k-points, spin-polarised): 3.3 min on 32 vCPUs (Intel Xeon).", "r²SCAN+rVV10 single point with independent-particle optics, 2 runs (24 atoms, 64 k-points, spin-polarised): 2.1 min (1 k-point for the optics, 96 empty bands) and 95 min (171 empty bands, k·p interpolation between the k-points) on 16 vCPUs.", "Together these used 28 vCPU-hours."]}}